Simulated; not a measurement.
{"series": "Ions by the loss of NtBu from Mo(NtBu)2(NH2)ₙ, in the gas", "what_changes": "the number of NH2 ligands, n", "about": "These values are gathered from the members' own records, and the series may have further members that aren't given here. A pair of members is compared in the methods that have both. The methods disagree on it if two put it in opposite orders, each by more than any stated margin, and it's otherwise too close to tell if one is within that margin. Signs are counted likewise. A percentage is null where the mean size is within the margin. Agreement between methods doesn't show that they're right.", "quantities": [{"quantity": "the threshold at 0 K of dissociative attachment, with the electron on what is lost, in eV", "methods_and_checks": ["A threshold is the least energy that an electron has to bring for the parts at rest, with no barrier or resonance calculated, and a negative one means that the step gives out energy. Single points in PySCF, in a triple-zeta basis with diffuse functions (quadruple zeta for CCSD(T)), on ωB97X-D3(BJ) structures, with a shared spin–orbit shift and, unless the value is vertical, zero-point energy. A member may never have been made. Each ion has the lowest form that any start reached. Other isomers weren't searched for, and may lie lower. Thresholds of attachment aren't checked against measurements."], "members": [{"member": "e⁻ + Mo(NtBu)2 → Mo(NtBu) + NtBu⁻", "note": "The methods disagree on the spin of Mo(NtBu)2: the singlet is lower in B2GP-PLYP-D3(BJ), by up to 0.08 eV. The relaxed Mo(NtBu)2 is taken as the triplet in every method. The methods disagree on the spin of Mo(NtBu): the quintet is lower in PBE0-D3(BJ) and r²SCAN-D4, by up to 0.35 eV. The relaxed Mo(NtBu) is taken as the triplet in every method. Its own record has more doubts.", "ωB97M-V": 4.27, "PBE0-D3(BJ)": 4.59, "r²SCAN-D4": 4.77, "B2GP-PLYP-D3(BJ)": 4.87}, {"member": "e⁻ + Mo(NtBu)2(NH2) → Mo(NtBu)(NH2) + NtBu⁻", "ωB97M-V": 4.37, "PBE0-D3(BJ)": 4.38, "r²SCAN-D4": 4.42, "B2GP-PLYP-D3(BJ)": 4.97}, {"member": "e⁻ + Mo(NtBu)2(NH2)2 → Mo(NtBu)(NH2)2 + NtBu⁻", "note": "The methods disagree on the spin of Mo(NtBu)(NH2)2: the triplet is lower in PBE0-D3(BJ) and r²SCAN-D4, by up to 0.17 eV. The relaxed Mo(NtBu)(NH2)2 is taken as the singlet in every method. ωB97M-V lies 0.30 eV outside the other functionals' range for this value, so the main value is unsure. In smaller compounds of transition metals where it did so, CCSD(T) usually lay towards the others.", "ωB97M-V": 4.42, "PBE0-D3(BJ)": 4.72, "r²SCAN-D4": 4.75, "B2GP-PLYP-D3(BJ)": 5.1}], "agreement": {"margin": 0.05, "all methods": {"on_each_member's_sign": {"agree": 3, "disagree": 0}, "on_each_pair's_order": {"agree": 0, "disagree": 1, "too_close_to_tell": 2}}, "PBE0-D3(BJ) against ωB97M-V": {"on_each_member's_sign": {"agree": 3, "disagree": 0}, "on_each_pair's_order": {"agree": 1, "disagree": 1, "too_close_to_tell": 1}, "mean_difference": 0.21, "mean_absolute_difference_as_percent_of_the_mean_size": 4.8, "mean_absolute_difference_in_changes_between_members_as_percent_of_their_mean_size": 206.7}, "r²SCAN-D4 against ωB97M-V": {"on_each_member's_sign": {"agree": 3, "disagree": 0}, "on_each_pair's_order": {"agree": 0, "disagree": 1, "too_close_to_tell": 2}, "mean_difference": 0.293, "mean_absolute_difference_as_percent_of_the_mean_size": 6.7, "mean_absolute_difference_in_changes_between_members_as_percent_of_their_mean_size": 300.0}, "B2GP-PLYP-D3(BJ) against ωB97M-V": {"on_each_member's_sign": {"agree": 3, "disagree": 0}, "on_each_pair's_order": {"agree": 2, "disagree": 0, "too_close_to_tell": 1}, "mean_difference": 0.627, "mean_absolute_difference_as_percent_of_the_mean_size": 14.4, "mean_absolute_difference_in_changes_between_members_as_percent_of_their_mean_size": 53.3}}}, {"quantity": "the threshold at 0 K of dissociative ionisation, in eV", "methods_and_checks": ["A threshold is the least energy that an electron has to bring for the parts at rest, with no barrier or resonance calculated, and a negative one means that the step gives out energy. Single points in PySCF, in a triple-zeta basis with diffuse functions (quadruple zeta for CCSD(T)), on ωB97X-D3(BJ) structures, with a shared spin–orbit shift and, unless the value is vertical, zero-point energy. A member may never have been made. Each ion has the lowest form that any start reached. Other isomers weren't searched for, and may lie lower. The check that follows covers only the members that are marked as within it. On 16 measured thresholds of dissociative ionisation (of halomethanes, three hydrides and three carbonyls), ωB97M-V is off by a mean of 0.25 eV (2.1%), which passes the limit of 3% that was set beforehand, as do its trends."], "members": [{"member": "e⁻ + Mo(NtBu)2 → Mo(NtBu)⁺ + NtBu + 2 e⁻", "note": "The methods disagree on the spin of Mo(NtBu)2: the singlet is lower in B2GP-PLYP-D3(BJ), by up to 0.08 eV. The relaxed Mo(NtBu)2 is taken as the triplet in every method. In the reference determinant of B2GP-PLYP-D3(BJ), Mo(NtBu)⁺ is a mixture of spins (⟨S²⟩ is 4.16, against 3.75 for a pure quartet), which makes B2GP-PLYP-D3(BJ) less sure.", "ωB97M-V": 10.54, "PBE0-D3(BJ)": 10.45, "r²SCAN-D4": 10.57, "B2GP-PLYP-D3(BJ)": 11.12}, {"member": "e⁻ + Mo(NtBu)2(NH2) → Mo(NtBu)(NH2)⁺ + NtBu + 2 e⁻", "note": "In the reference determinant of B2GP-PLYP-D3(BJ), Mo(NtBu)(NH2)⁺ is a mixture of spins (⟨S²⟩ is 2.29, against 2.00 for a pure triplet), which makes B2GP-PLYP-D3(BJ) less sure.", "ωB97M-V": 11.23, "PBE0-D3(BJ)": 11.1, "r²SCAN-D4": 11.19, "B2GP-PLYP-D3(BJ)": 11.78}, {"member": "e⁻ + Mo(NtBu)2(NH2)2 → Mo(NtBu)(NH2)2⁺ + NtBu + 2 e⁻", "ωB97M-V": 10.86, "PBE0-D3(BJ)": 10.81, "r²SCAN-D4": 10.8, "B2GP-PLYP-D3(BJ)": 11.33}], "agreement": {"margin": 0.05, "all methods": {"on_each_member's_sign": {"agree": 3, "disagree": 0}, "on_each_pair's_order": {"agree": 3, "disagree": 0}}, "PBE0-D3(BJ) against ωB97M-V": {"on_each_member's_sign": {"agree": 3, "disagree": 0}, "on_each_pair's_order": {"agree": 3, "disagree": 0}, "mean_difference": -0.09, "mean_absolute_difference_as_percent_of_the_mean_size": 0.8, "mean_absolute_difference_in_changes_between_members_as_percent_of_their_mean_size": 11.6}, "r²SCAN-D4 against ωB97M-V": {"on_each_member's_sign": {"agree": 3, "disagree": 0}, "on_each_pair's_order": {"agree": 3, "disagree": 0}, "mean_difference": -0.0233, "mean_absolute_difference_as_percent_of_the_mean_size": 0.4, "mean_absolute_difference_in_changes_between_members_as_percent_of_their_mean_size": 13.0}, "B2GP-PLYP-D3(BJ) against ωB97M-V": {"on_each_member's_sign": {"agree": 3, "disagree": 0}, "on_each_pair's_order": {"agree": 3, "disagree": 0}, "mean_difference": 0.533, "mean_absolute_difference_as_percent_of_the_mean_size": 4.9, "mean_absolute_difference_in_changes_between_members_as_percent_of_their_mean_size": 15.9}}}, {"quantity": "the threshold at 0 K of dissociative attachment, with the electron on what remains, in eV", "methods_and_checks": ["A threshold is the least energy that an electron has to bring for the parts at rest, with no barrier or resonance calculated, and a negative one means that the step gives out energy. Single points in PySCF, in a triple-zeta basis with diffuse functions (quadruple zeta for CCSD(T)), on ωB97X-D3(BJ) structures, with a shared spin–orbit shift and, unless the value is vertical, zero-point energy. A member may never have been made. Each ion has the lowest form that any start reached. Other isomers weren't searched for, and may lie lower. Thresholds of attachment aren't checked against measurements."], "members": [{"member": "e⁻ + Mo(NtBu)2 → Mo(NtBu)⁻ + NtBu", "note": "The methods disagree on the spin of Mo(NtBu)2: the singlet is lower in B2GP-PLYP-D3(BJ), by up to 0.08 eV. The relaxed Mo(NtBu)2 is taken as the triplet in every method. In the reference determinant of B2GP-PLYP-D3(BJ), Mo(NtBu)⁻ is a mixture of spins (⟨S²⟩ is 4.26, against 3.75 for a pure quartet), which makes B2GP-PLYP-D3(BJ) less sure.", "ωB97M-V": 3.75, "PBE0-D3(BJ)": 3.94, "r²SCAN-D4": 4.03, "B2GP-PLYP-D3(BJ)": 4.5}, {"member": "e⁻ + Mo(NtBu)2(NH2) → Mo(NtBu)(NH2)⁻ + NtBu", "note": "In the reference determinant of B2GP-PLYP-D3(BJ), Mo(NtBu)(NH2)⁻ is a mixture of spins (⟨S²⟩ is 2.31, against 2.00 for a pure triplet), which makes B2GP-PLYP-D3(BJ) less sure.", "ωB97M-V": 3.75, "PBE0-D3(BJ)": 3.99, "r²SCAN-D4": 4.18, "B2GP-PLYP-D3(BJ)": 4.43}, {"member": "e⁻ + Mo(NtBu)2(NH2)2 → Mo(NtBu)(NH2)2⁻ + NtBu", "ωB97M-V": 3.93, "PBE0-D3(BJ)": 4.15, "r²SCAN-D4": 4.26, "B2GP-PLYP-D3(BJ)": 4.67}], "agreement": {"margin": 0.05, "all methods": {"on_each_member's_sign": {"agree": 3, "disagree": 0}, "on_each_pair's_order": {"agree": 2, "disagree": 1}}, "PBE0-D3(BJ) against ωB97M-V": {"on_each_member's_sign": {"agree": 3, "disagree": 0}, "on_each_pair's_order": {"agree": 2, "disagree": 0, "too_close_to_tell": 1}, "mean_difference": 0.217, "mean_absolute_difference_as_percent_of_the_mean_size": 5.7, "mean_absolute_difference_in_changes_between_members_as_percent_of_their_mean_size": 27.8}, "r²SCAN-D4 against ωB97M-V": {"on_each_member's_sign": {"agree": 3, "disagree": 0}, "on_each_pair's_order": {"agree": 2, "disagree": 0, "too_close_to_tell": 1}, "mean_difference": 0.347, "mean_absolute_difference_as_percent_of_the_mean_size": 9.1, "mean_absolute_difference_in_changes_between_members_as_percent_of_their_mean_size": 83.3}, "B2GP-PLYP-D3(BJ) against ωB97M-V": {"on_each_member's_sign": {"agree": 3, "disagree": 0}, "on_each_pair's_order": {"agree": 2, "disagree": 0, "too_close_to_tell": 1}, "mean_difference": 0.723, "mean_absolute_difference_as_percent_of_the_mean_size": 19.0, "mean_absolute_difference_in_changes_between_members_as_percent_of_their_mean_size": 38.9}}}]}